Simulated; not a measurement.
{"formula": "La3Mg2Au3Sn", "space_group": "Amm2", "property": "surface energy and work function", "of": {"face": "(0 0 1)", "terminations": ["Au, with 2 Mg at 0.72 Å beneath it as cut", "2 Au, with La at 0.51 Å beneath it as cut"]}, "method": {"name": "r²SCAN on a slab", "program": "dft", "known_error": "In our r²SCAN tests, work functions were 0.2 eV too low on average and up to 0.7 (37 faces of 16 crystals), and five elements' mean surface energies within 21% of measurement; compounds' are untested."}, "notes": ["The surface stress is rough: in our test on one face of a metal, it went from 0.8 to 1.9 N/m with the mesh and the thickness.", "The cut breaks 10.4 La–Au (3.26 to 3.27 Å), 6.9 Au–Sn (3.02 to 3.15 Å), 6.9 La–Mg (3.56 Å), 3.5 La–La (3.96 Å), 3.5 La–Sn (3.45 Å), 3.5 Mg–Au (2.96 Å) and 3.5 Mg–Sn (3.23 Å) bonds per nm², for the two new faces together.", "The slab's two sides differ, so its energy and stress are their means, and any pair of numbers is in the order of the terminations.", "The slab is bare and stoichiometric. A learned potential (PET-OMat) chose its cut and starting positions, from which r²SCAN relaxed it, with its middle held. A reconstruction may have been missed, and no other thickness was tried.", "The values leave out spin–orbit coupling."], "structure": {"cell": {"a": 4.36, "b": 13.253, "c": 7.892}, "sites": [["La", "2a", 0, 0, 0], ["La", "4d", 0, 0.2023, 0.3694], ["Mg", "4e", 0.5, 0.119, 0.6966], ["Au", "2a", 0, 0, 0.6049], ["Au", "4e", 0.5, 0.1722, 0.0642], ["Sn", "2b", 0.5, 0, 0.3395]], "relaxed_in": "r²SCAN", "starting_structure": "a guess, made by putting other elements into another crystal's structure, and relaxing or resizing it with learned potentials", "slab": {"atoms": 27, "thickness_A": 11.8, "surface_cell": {"a": 4.36, "b": 13.25, "gamma": 90.0}}}, "values": {"mean_surface_energy_J_per_m2": 0.9, "work_function_eV": [3.55, 3.63], "mean_tensile_surface_stress_averaged_over_directions_N_per_m": 0.3, "outer_atoms_move_out_from_slab_middle_A": [{"Au": -0.25}, {"Au": -0.35}]}, "ground_state": {"method": "r²SCAN", "program": "dft", "energy_above_hull_meV_per_atom": 0, "magnetic_order": "none"}, "notes_on_the_results": {"notes": ["Another cut of this face gives 0.87 J/m², as the mean of its two sides."]}, "run_times": {"this_property": ["The learned potential PET-OMat, first guess at the structure, which DFT may not use (9 atoms): 14 s on 4 vCPUs (AMD EPYC).", "The learned potential PET-OMat, screening and relaxations of candidate slabs, 4 runs (at most 112 atoms): from 38 s (1 face) to 2.9 min (12 faces) on 16 vCPUs, summing to 5.5 min.", "r²SCAN relaxation in a fixed cell, 6 runs (cell with vacuum): from 24 s (18 atoms, 45 k-points, 5 steps) to 82 s (36 atoms, 27 k-points, 5 steps) on 16 vCPUs (AMD EPYC), summing to 5.0 min.", "r²SCAN single point, 11 runs: from 25 s (9 atoms, 1,105 k-points) to 3.6 min (36 atoms, 52 k-points, cell with vacuum) on 16 vCPUs, summing to 15 min.", "Together these used 6.9 vCPU-hours.", "These runs were for 6 cuts of its faces together."]}}